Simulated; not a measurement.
{"formula": "CaCoIrAs2", "space_group": "I-4m2", "property": "Bader charges", "method": {"name": "r²SCAN, with Bader's analysis of the density", "program": "our DFT code", "known_error": "In our tests on over 100 crystals, our DFT code's and VASP's mean charges of an element differed by 0.01 e in the median, and by about 0.3 e at most, in perchlorates, where our DFT code's match a calculation with all the electrons."}, "notes": ["A Bader charge is not an oxidation state: in a salt it's usually smaller, and in an alloy it also counts how the atoms share the space.", "Our own script averages the atoms' charges, and gives any maximum of the density on a bond between two like atoms of a non-metal or metalloid to those atoms.", "Electrons between the atoms, as in an electride, count as an atom's unless the density has a maximum there.", "The values leave out spin–orbit coupling.", "The remaining notes are on the crystal's structure and ground state.", "r²SCAN puts the magnetic metals Cr, Fe and Co too low in energy beside many of their compounds, so one that has been made can seem unstable, most of all where that element is among its competing phases."], "caution": "The crystal's structure or ground state is in some doubt; see the notes after the results.", "values": {"mean_charges_e": {"Ca": 1.43, "Co": 0.2, "Ir": -0.8, "As": -0.42}, "mean_basin_volumes_Å3": {"Ca": 13.5, "Co": 13.1, "Ir": 21.5, "As": 20.1}}, "structure": {"cell": {"a": 4.111, "c": 10.451}, "sites": [["Ca", "2a", 0, 0, 0], ["Co", "2c", 0, 0.5, 0.25], ["Ir", "2d", 0, 0.5, 0.75], ["As", "4e", 0, 0, 0.3696]], "relaxed_in": "r²SCAN", "starting_structure": "a calculated one from the Alexandria database"}, "ground_state": {"method": "r²SCAN", "program": "our DFT code", "energy_above_hull_meV_per_atom": 98, "magnetic_order": "antiferromagnetic"}, "notes_on_the_results": {"notes": ["The remaining notes are on the crystal's structure and ground state.", "Only some starts reach its moments, and DFT often gives such a metal moments that the real one lacks, so this one's may not be real."]}, "run_times": {"this_property": ["Our DFT code, r²SCAN single point with Bader charges (10 atoms, 560 k-points, spin-polarised): 42 s on 16 vCPUs (AMD EPYC)."]}}